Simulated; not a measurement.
{"formula": "Ni5Cu7", "space_group": "Cmmm", "property": "magnetic ground state among collinear orders", "method": {"name": "r²SCAN", "program": "dft", "known_error": "On metals of V to Ni other than oxides and halides in our tests, it told rightly whether a magnet has a net moment or is an antiferromagnet in 82 of 96, made strong magnets' net moments 14% too large on average, and gave moments to 13 of 22 that have no magnetic order. Its competing phases and elements may have used any of our builds. Put on one zero, their energies agreed within 0.13 meV per atom in nine of ten, but about one magnetic run in fifty ended in another state."}, "notes": ["The moments are spins alone, and a site's is that within a sphere whose radius is about 0.4 of its atom's shortest bond.", "A label such as Ni1 counts that element's sites, in the structure's order.", "Moments that are too large can reverse the polarisation's sign, as they do in iron.", "In our tests r²SCAN made most magnetic metals' net moments too large, a few by over half. A weak moment can be several times too large, and even a large one may not be real."], "caution": "Some of these results are doubtful; see the notes after them.", "structure": {"cell": {"a": 5.001, "b": 14.974, "c": 3.521}, "sites": [["Ni", "2a", 0, 0, 0], ["Ni", "4f", 0.25, 0.25, 0.5], ["Ni", "4i", 0, 0.1681, 0], ["Cu", "2b", 0.5, 0, 0], ["Cu", "4i", 0, 0.3326, 0], ["Cu", "8q", 0.2473, 0.0838, 0.5]], "relaxed_in": "r²SCAN", "starting_structure": "a calculated one from the Alexandria database"}, "values": {"magnetic_order": "ferromagnetic", "kind_of_order_is_decided_in_this_method": false, "net_moment_μB_per_formula_unit": 2.31, "magnetisation_T": 0.2, "site_moments_μB": {"Ni1": 0.32, "Ni2": 0.59, "Ni3": 0.5}, "spin_polarisation_at_fermi_level_percent": -49, "list_of_orders": [{"order": "parallel spins", "energy_meV_per_magnetic_atom": 0}, {"order": "spins opposed in none of the Ni2–Ni2 pairs at 2.50 Å, none of the Ni3–Ni3 pairs at 3.50 Å, none of the Ni2–Ni2 pairs at 3.52 Å and all of the Ni3–Ni3 pairs at 5.03 Å (0.5 μB on only 4/5 of the Ni)", "energy_meV_per_magnetic_atom": 4.8}, {"order": "spins opposed in all of the Ni3–Ni3 pairs at 3.50 Å and none at 5.03 Å (0.5 μB on only 3/5 of the Ni)", "energy_meV_per_magnetic_atom": 14.8}]}, "ground_state": {"method": "r²SCAN", "program": "dft", "energy_above_hull_meV_per_atom": 40}, "notes_on_the_results": {"notes": ["By their coarse meshes of k-points, the list's energies can be several meV off.", "The polarisation is averaged over about 0.1 eV, and is negative since it favours the minority spin.", "The magnetic order is undecided, since the lowest states are too close to rank with confidence. One of them has opposed spins and no net moment, and the values are for another.", "This is the lowest state found from 19 collinear starts. The list's distances and energies, per Ni, are from rougher runs with fewer k-points, on the structure relaxed from parallel spins. With the two compared states relaxed and with the full k-points, the best other state lies 2.5 meV per Ni higher. The list leaves out further states, from +20 up."]}}